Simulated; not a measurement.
{"formula": "FeTe", "space_group": "Cmme", "property": "orbital make-up of the electronic states", "method": {"name": "r²SCAN+rVV10, with Löwdin's projections of the states", "program": "our DFT code", "known_error": "In our tests on 61 crystals, our DFT code and VASP agreed within 0.05 eV on a centre and 1 point on a share nine times in ten, but another choice of orbitals often changes a share by 10 to 60% of itself, and typically moves a centre by 0.1 eV, or by 0.3 for an early metal's d and 0.7 for a metal's p."}, "notes": ["Our DFT code projects the states on free atoms' orbitals, made orthogonal by Löwdin's method, and our own script averages over energy, so counts and shares are approximate.", "A shell's centre is the mean energy of the middle 80% of its filled states, over all its element's atoms, and its marks are the means around their 10% and 90% points. Its count includes its share of the bonds, so a formally empty shell has one too.", "Energies are from the valence-band top, and states are counted down to −12 eV, or −17 for Te 5s and Te 5p. A shell may have gaps between its marks, so its centre is a mean and needn't be a level. Weight in a distant band can pull a mark far out, and the centre too.", "The shares of the highest filled and the lowest empty state are means over any states that are degenerate with them. Those within 0.3 eV can differ, since a flatter band nearby can outweigh that state.", "The rest of the states lies in shells that aren't named, such as most elements' outer s, or in no orbital, as between the atoms. Most metals' empty p shells aren't projected on, so their neighbours' counts and shares take in part of that weight.", "These states are calculated without spin–orbit coupling, which would split Te 5p.", "The remaining notes are on the crystal's structure and ground state.", "In square sheets of Fe in tetrahedra, r²SCAN gives moments that are too large, and often a gap. Real crystals with such sheets are mostly metals, with smaller moments or, as in FeSe and LiFeAs, no magnetic order.", "r²SCAN+rVV10 can choose the wrong magnetic order, or give one to a crystal that really has none."], "caution": "The crystal's structure or ground state is in some doubt; see the notes after the results.", "structure": {"cell": {"a": 5.499, "b": 5.883, "c": 6.217}, "sites": [["Fe", "4a", 0.25, 0, 0], ["Te", "4g", 0, 0.25, 0.2675]], "relaxed_in": "r²SCAN+rVV10", "starting_structure": "a calculated one from the Materials Project"}, "values": {"filled_shells": {"Fe 3d": {"electrons_per_atom": 6.6, "centre_eV": -3.13, "lower_mark_eV": -4.8, "upper_mark_eV": -0.9}, "Te 5s": {"electrons_per_atom": 1.9, "centre_eV": -11.75, "lower_mark_eV": -12.4, "upper_mark_eV": -7.8}, "Te 5p": {"electrons_per_atom": 4.5, "centre_eV": -3.31, "lower_mark_eV": -5.3, "upper_mark_eV": -1.2}}, "shares_within_0.3_eV_of_the_valence_band_top_percent": {"Fe 3d": 75, "Te 5p": 12, "Te 5s": 1, "the rest": 12}, "shares_within_0.3_eV_of_the_conduction_band_bottom_percent": {"Fe 3d": 80, "Te 5p": 11, "the rest": 9}, "shares_of_the_highest_filled_state_percent": {"Fe 3d": 64, "Te 5p": 23, "Te 5s": 1, "the rest": 11}, "shares_of_the_lowest_empty_state_percent": {"Fe 3d": 79, "Te 5p": 14, "the rest": 7}}, "ground_state": {"method": "r²SCAN+rVV10", "program": "our DFT code", "energy_above_hull_meV_per_atom": 0, "magnetic_order": "antiferromagnetic"}, "notes_on_the_results": {"notes": ["The remaining notes are on the crystal's structure and ground state.", "The crystal's relaxation began in space group P4/nmm with 4 atoms in the primitive cell, and didn't keep that symmetry.", "Only estimates put some other structures of this formula higher, so one may still be lower. They rest partly on a stored DFT result in our DFT code's r²SCAN, shifted by a fit to the scale of our DFT code's r²SCAN+rVV10, and partly on a structure that a learned potential relaxed, and DFT didn't."]}, "run_times": {"this_property": ["Our DFT code, r²SCAN+rVV10 single point with density of states (8 atoms, 6×6×6 k-mesh, 11×11×11 k-mesh for the density of states, spin-polarised): 42 s on 16 vCPUs (AMD EPYC)."]}}